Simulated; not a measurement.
{"formula": "Zr2TiPt4Sb4", "space_group": "I-42m", "property": "second-order optical susceptibility", "method": {"name": "r²SCAN perturbation theory to third order, for the electrons at low frequency with the ions held", "program": "The DFT code, with our own scripts for the figures over directions", "known_error": "In our tests on CdTe, ZnGeP₂, GaAs and ZnO, whose gaps in r²SCAN are under 1.5 eV, the largest entries were 1.2, 1.2, 1.35 and 3.2 times those measured with infrared light (ZnO's by Zu et al., arXiv:2304.14532), and a smaller entry was far rougher."}, "notes": ["The response has local fields but no excitons, and keeps r²SCAN's own gap, which is about 0.9 eV on its k-mesh, though a mesh can miss the band edges.", "d is half of χ⁽²⁾, in Voigt's notation with x, y and z along a, b and c. Symmetry, and Kleinman's at low frequency, gives the entries that aren't listed, and all change sign in the inverted crystal.", "A powder's d is Kurtz and Perry's root mean square over orientations, which ignores phase matching. The largest d is a size, without its sign.", "A direction in square brackets is a lattice vector's.", "The values leave out spin–orbit coupling."], "caution": "The crystal's structure or ground state is in some doubt; see the notes after the results.", "structure": {"cell": {"a": 6.315, "c": 12.45}, "sites": [["Zr", "4d", 0, 0.5, 0.25], ["Ti", "2a", 0, 0, 0], ["Pt", "8i", 0.2294, 0.2294, 0.127], ["Sb", "4c", 0, 0.5, 0], ["Sb", "4e", 0, 0, 0.2682]], "relaxed_in": "r²SCAN", "starting_structure": "a calculated one from the Open Quantum Materials Database"}, "values": {"powder_d_pm_per_V": 96.4, "largest_d_with_pump_and_harmonic_polarised_alike_pm_per_V": 132, "light_polarised_for_that_d": "along [221]", "d_pm_per_V": {"d14": -114}, "refractive_indices_for_light_polarised": {"across c": 4.106, "along c": 4.022}, "miller_ratio_pm_per_V": 0.025}, "ground_state": {"method": "r²SCAN", "program": "dft", "energy_above_hull_meV_per_atom": 4, "magnetic_order": "none"}, "notes_on_the_results": {"notes": ["Miller's ratio is the powder's d over the cube of the mean linear susceptibility. The run bounds its own numerical error at 0.01 pm/V in an entry of d.", "The remaining notes are on the crystal's structure and ground state.", "Without spin–orbit coupling, a narrow gap in r²SCAN of a compound of Sb, Te, Hg or Tl can be too wide as well as too narrow."]}, "run_times": {"this_property": ["r²SCAN DFPT Raman tensors and χ⁽²⁾ with their ground state (11 atoms, 4×4×4 k-mesh, 6×6×6 k-mesh for the density and further k-points of its own for the field's response): 11 min on 16 vCPUs (Intel Xeon)."]}}